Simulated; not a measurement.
{"formula": "SrNiO3", "space_group": "Pm-3m", "property": "relaxed structure and formation energy", "method": {"name": "r²SCAN+U (U = 2.4 eV on Ni)", "program": "dft", "known_error": "On oxides and halides with a U in our tests, it missed measured formation enthalpies by 0.03 eV per atom and volumes by 1% on average. Its competing phases and elements may have used any of our builds. Put on one zero, their energies agreed within 0.13 meV per atom in nine of ten, but about one magnetic run in fifty ended in another state."}, "notes": ["A learned potential took the relaxation's first steps, and DFT finished it. No distortion of lower symmetry was looked for, except any that an order of spins or orbitals brings, so the crystal may be unstable against one.", "The hull is built from a list of measured and predicted phases of these elements, in the same method. Most of those were relaxed by a learned potential and then loosely by DFT, which in a few left the potential's cell as it was.", "The energies of the metals with a U, and of O₂, F₂ and Cl₂, each have a shift that is fitted to measured formation enthalpies.", "The states at the Fermi level are averaged over about 0.1 eV.", "The formation energy is relative to fcc Sr (ferromagnetic in r²SCAN, unlike the real metal; the moments lower that metal by about 8 meV per Sr atom), Ni's fitted energy and O₂'s fitted energy.", "r²SCAN+U can choose the wrong magnetic order, or give one to a crystal that really has none."], "caution": "Some of these results are doubtful; see the notes after them.", "values": {"formation_energy_eV_per_atom": -1.723, "energy_above_hull_meV_per_atom": 147, "band_gap_eV": 0.0, "states_at_fermi_level_per_eV_per_atom": 0.48, "unenhanced_sommerfeld_coefficient_mJ_per_K2_per_mol_of_atoms": 1.14, "density_g_per_cm3": 5.73, "volume_Å3_per_atom": 11.25, "magnetic_order": "ferrimagnetic", "kind_of_order_is_decided_in_this_method": true, "net_moment_μB_per_formula_unit": 0.0, "dimensions_of_bonding": 3, "is_polar": false, "nearest_neighbours_Å": {"Ni–O": 1.92, "Sr–O": 2.71}, "neighbours": {"Sr": "12 O at 2.71 Å [SrO₁₂ cuboctahedron]", "Ni": "6 O at 1.92 Å [NiO₆ octahedron]", "O": "2 Ni at 1.92 Å (180° apart) and 4 Sr at 2.71 Å"}, "shortest_distances_of_other_pairs_Å": {"Sr–Ni": 3.32, "Sr–Sr": 3.83, "Ni–Ni": 3.83}, "lowest_mixture_of_other_formulas": [{"formula": "Sr6Ni5O15", "space_group": "R32", "share_of_atoms": 0.867, "formation_energy_eV_per_atom": -2.006, "structure_is_by_analogy": true}, {"formula": "Ni7O8", "space_group": "Fm-3m", "share_of_atoms": 0.071, "formation_energy_eV_per_atom": -1.166, "structure_is_from": "our own calculations"}, {"formula": "O2", "share_of_atoms": 0.062}], "energy_above_that_mixture_meV_per_atom": 99}, "structure": {"cell": {"a": 3.832}, "sites": [["Sr", "1a", 0, 0, 0], ["Ni", "1b", 0.5, 0.5, 0.5], ["O", "3c", 0, 0.5, 0.5]], "relaxed_in": "r²SCAN+U (U = 2.4 eV on Ni)", "before_relaxation": {"source": "a calculated one from the Materials Project", "space_group": "Pm-3m", "cell": {"a": 3.899}, "sites": [["Sr", "1a", 0, 0, 0], ["Ni", "1b", 0.5, 0.5, 0.5], ["O", "3c", 0, 0.5, 0.5]]}}, "notes_on_the_results": {"notes": ["Through its 12 O, Sr shares faces with 6 Sr and 8 Ni, and corners with 12 Sr. Through its 6 O, Ni shares faces with 8 Sr, and corners with 6 Ni (Ni–O–Ni 180°).", "The crystal lies 147 meV per atom above another structure of this formula, one from our own calculations in space group Pnma. That structure has a formation energy of −1.870 eV per atom and 12.0 Å³ per atom, and is listed with 20 atoms in its primitive cell. On its own mesh of k-points, that structure's gap is 2.0 eV in r²SCAN+U.", "Occupations of the d shells' natural orbitals, out of 1 for each spin, with U = 2.4 eV on Ni: Ni, majority 1.00 × 3, 0.81 × 2 and minority 1.00 × 3, 0.25 × 2.", "The electrons with a U may settle in several states, and this is the lowest that a search found in this cell.", "The crystal comes out as a metal with its U, which suits insulators: a U favours moments, and an order of charges or orbitals that would open a gap can be missed."]}, "run_times": {"relaxation_and_ground_state": ["The learned potential PET-OMat, first guess at the structure, which DFT may not use (5 atoms): 12 s on 4 vCPUs (AMD EPYC).", "r²SCAN+U single point, 26 runs: from 4 s (5 atoms, 256 k-points, spin-polarised) to 18 s (10 atoms, 810 k-points, spin-polarised) on 4 vCPUs, summing to 3.0 min.", "r²SCAN+U search for the lowest filling of the orbitals, 3 runs (5 atoms, 54 k-points, spin-polarised, light settings): 2 to 4 s each on 4 vCPUs, summing to 9 s.", "r²SCAN+U relaxation, 2 runs (spin-polarised, 5 steps): 5 s (5 atoms, 686 k-points) and 21 s (10 atoms, 384 k-points) on 4 vCPUs.", "r²SCAN+U single point (20 atoms, 256 k-points, spin-polarised, light settings): 12 s on 16 vCPUs (AMD EPYC).", "r²SCAN+U single point, 9 runs (spin-polarised, light settings): from 8 s (5 atoms, 1,024 k-points) to 12 s (10 atoms, 6×6×6 k-mesh) on 4 vCPUs (AMD EPYC), summing to 83 s.", "r²SCAN+U single point with band energies, 2 runs (5 atoms, 1,458 k-points, spin-polarised): 8 s (bands at 7 k-points) and 13 s (bands at 140 k-points) on 4 vCPUs.", "Together these used 25 vCPU-minutes."]}}